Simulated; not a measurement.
{"formula": "Y3VPt12", "space_group": "P4/mmm", "property": "orbital make-up of the electronic states", "method": {"name": "r²SCAN, with Löwdin's projections of the states", "program": "our DFT code", "known_error": "In our tests on 61 crystals, our DFT code and VASP agreed within 0.05 eV on a centre and 1 point on a share nine times in ten, but another choice of orbitals often changes a share by 10 to 60% of itself, and typically moves a centre by 0.1 eV, or by 0.3 for an early metal's d and 0.7 for a metal's p."}, "notes": ["Our DFT code projects the states on free atoms' orbitals, made orthogonal by Löwdin's method, and our own script averages over energy, so counts and shares are approximate.", "A shell's centre is the mean energy of the middle 80% of its filled states, over all its element's atoms, and its marks are the means around their 10% and 90% points. Its count includes its share of the bonds, so a formally empty shell has one too.", "Energies are from the Fermi level, and states are counted down to −12 eV, or −17 for Y 4d and V 3d. A shell may have gaps between its marks, so its centre is a mean and needn't be a level. Weight in a distant band can pull a mark far out, and the centre too.", "Densities of states are of both spins, and are converged to about 5%, except beside narrow peaks and in dips. Those at the Fermi level are averaged over about 0.1 eV, so beside a steep edge they take in its tail.", "The rest of the states lies in shells that aren't named, such as most elements' outer s, or in no orbital, as between the atoms. Most metals' empty p shells aren't projected on, so their neighbours' counts and shares take in part of that weight.", "The d shell of Y is wide enough to take in part of the neighbours' states, so its weight in the filled states and at the Fermi level can be too high.", "These states are calculated without spin–orbit coupling, which would split Pt 5d.", "The remaining notes are on the crystal's structure and ground state.", "r²SCAN can give a metal moments that are too large, or that the real one lacks, and can choose the wrong order."], "caution": "The crystal's structure or ground state is in some doubt; see the notes after the results.", "structure": {"cell": {"a": 4.043, "c": 16.22}, "sites": [["Y", "1a", 0, 0, 0], ["Y", "2g", 0, 0, 0.2546], ["V", "1b", 0, 0, 0.5], ["Pt", "1c", 0.5, 0.5, 0], ["Pt", "1d", 0.5, 0.5, 0.5], ["Pt", "2h", 0.5, 0.5, 0.2578], ["Pt", "4i", 0, 0.5, 0.1284], ["Pt", "4i", 0, 0.5, 0.3871]], "relaxed_in": "r²SCAN", "starting_structure": "a calculated one from the Alexandria database"}, "values": {"filled_shells": {"Y 4d": {"electrons_per_atom": 2.2, "centre_eV": -3.43, "lower_mark_eV": -5.7, "upper_mark_eV": -0.8}, "V 3d": {"electrons_per_atom": 3.7, "centre_eV": -2.28, "lower_mark_eV": -5.5, "upper_mark_eV": -0.2}, "Pt 5d": {"electrons_per_atom": 9.0, "centre_eV": -3.23, "lower_mark_eV": -5.4, "upper_mark_eV": -1.1}}, "states_at_the_fermi_level_per_eV_per_atom": 0.69, "mean_states_per_eV_per_atom_in_ranges_from_the_fermi_level": {"−1.5 to 0 eV": 0.84, "−0.3 to 0 eV": 0.91, "0 to 0.3 eV": 0.49, "0 to 1.5 eV": 0.39}, "shares_at_the_fermi_level_percent": {"Pt 5d": 72, "V 3d": 14, "Y 4d": 4, "the rest": 10}, "states_at_the_fermi_level_per_eV_per_atom_of_its_element": {"Y 4d": 0.16, "V 3d": 1.52, "Pt 5d": 0.66}}, "ground_state": {"method": "r²SCAN", "program": "our DFT code", "energy_above_hull_meV_per_atom": 11, "magnetic_order": "ferromagnetic", "kind_of_order_is_decided_in_this_method": false}, "notes_on_the_results": {"notes": ["Within 1.5 eV of the Fermi level the density of states, per eV and atom and averaged over about 0.1 eV, is highest (1.01) at the lower end of that range. Within 1.5 eV of the Fermi level it is lowest (0.18) at +1.00 eV.", "The remaining notes are on the crystal's structure and ground state.", "The magnetic order is undecided, since the lowest states are too close to rank with confidence."]}, "run_times": {"this_property": ["Our DFT code, r²SCAN single point with density of states, 2 runs (16 atoms, 1,024-point k-mesh for the density of states, spin-polarised): 76 s (243 k-points) and 3.4 min (676 k-points) on 16 vCPUs (AMD EPYC)."]}}